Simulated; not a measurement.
{"formula": "Zr5RhCu4", "space_group": "P4/mmm", "property": "a calculation that gave no result", "of": {"calculation": "magnetocrystalline anisotropy", "settings": {"functional": "r2SCAN", "self-consistent": false}}, "method": {"name": "magnetocrystalline anisotropy, for the crystal as relaxed in r²SCAN", "program": "dft"}, "notes": ["The remaining notes are on the crystal's structure and ground state.", "r²SCAN can give a metal moments that are too large, or that the real one lacks, and can choose the wrong order."], "caution": "The crystal's structure or ground state is in some doubt; see the notes after the results.", "structure": {"cell": {"a": 3.292, "c": 16.06}, "sites": [["Zr", "1a", 0, 0, 0], ["Zr", "2g", 0, 0, 0.2007], ["Zr", "2g", 0, 0, 0.3998], ["Rh", "1d", 0.5, 0.5, 0.5], ["Cu", "2h", 0.5, 0.5, 0.0991], ["Cu", "2h", 0.5, 0.5, 0.3015]], "relaxed_in": "r²SCAN", "starting_structure": "a calculated one from the Alexandria database"}, "ground_state": {"method": "r²SCAN", "program": "dft", "energy_above_hull_meV_per_atom": 59, "magnetic_order": "antiferromagnetic", "kind_of_order_is_decided_in_this_method": false}, "notes_on_the_results": {"notes": ["The anisotropy is not settled, since the spins' response to spin–orbit coupling could not be solved.", "The remaining notes are on the crystal's structure and ground state.", "The magnetic order is undecided, since the lowest states are too close to rank with confidence."]}, "run_times": {"this_calculation": ["r²SCAN single point with force-theorem magnetic anisotropy, stopped by an error (20 atoms, 162 k-points, spin-polarised): 65 s on 16 vCPUs (AMD EPYC)."]}}